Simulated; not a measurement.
{"formula": "NH6AsO4", "space_group": "I-42d", "property": "lattice thermal conductivity", "of": {"temperature_K": 300}, "method": {"name": "harmonic phonons by finite displacements in r²SCAN", "program": "Our DFT code for the forces and phonopy 4.13 for the interpolation, with our own scripts for the force constants and sums", "known_error": "In our tests of r²SCAN, 11 of 136 crystals with a measured structure had an imaginary mode, and in 7 crystals whose lowest mode was at 20i to 73i cm⁻¹, VASP's lay within 9 cm⁻¹ of it."}, "notes": ["Wavevectors q are in the reciprocal axes of the conventional cell.", "The remaining notes are on the crystal's structure and ground state.", "The gap in r²SCAN is typically 20 to 30% too narrow, by our tests."], "caution": "Some of these results are doubtful; see the notes after them.", "structure": {"cell": {"a": 7.583, "c": 7.798}, "sites": [["N", "4a", 0, 0, 0], ["H", "8d", 0.3451, 0.25, 0.125], ["H", "16e", 0.0194, 0.6104, 0.3245], ["As", "4b", 0, 0, 0.5], ["O", "16e", 0.0916, 0.6604, 0.8718]], "relaxed_in": "r²SCAN", "starting_structure": "a calculated one from the Materials Project"}, "values": {"conductivity_W_per_m_K": null}, "ground_state": {"method": "r²SCAN", "program": "our DFT code", "energy_above_hull_meV_per_atom": 34, "magnetic_order": "none"}, "notes_on_the_results": {"notes": ["No conductivity was calculated, since the Boltzmann equation needs every phonon to be real.", "There are imaginary modes at 4 of the 4 wavevectors that were calculated. The lowest calculated mode is 727i cm⁻¹ at the zone-boundary point q = (0, 0, 1). It has 76% of its kinetic energy on H and 14% on O, and moves the atoms mostly perpendicular to c. H moves furthest. So the crystal would distort at 0 K, unless zero-point motion prevents it. Heat can make such a structure stable, which harmonic phonons can't show.", "The remaining notes are on the crystal's structure and ground state.", "Learned potentials relaxed some other structures of this formula and put them higher, and DFT didn't calculate them, so one may still be lower."]}, "run_times": {"this_property": ["Our DFT code, r²SCAN single point (24 atoms, 4×4×4 k-mesh): 16 s on 4 vCPUs (AMD EPYC).", "Our DFT code, r²SCAN single point, 84 runs: from 6 s (24 atoms, 4×4×4 k-mesh) to 16 s (48 atoms, 32 k-points) on 16 vCPUs, summing to 15 min.", "Our DFT code, r²SCAN DFPT permittivity and Born charges with their ground state (24 atoms, 45 k-points, further k-points of its own for the field's response): 7 s on 16 vCPUs (AMD EPYC).", "phonopy, phonon spectrum and thermal properties from given force constants (24 atoms): 5 s on 4 vCPUs (AMD EPYC).", "phonopy, phonon density of states from given force constants (24 atoms): 3 s on 4 vCPUs (AMD EPYC).", "Together these used 4.0 vCPU-hours."]}}